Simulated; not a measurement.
{"formula": "Na2NpF8", "space_group": "I4/mmm", "property": "magnetic ground state among collinear orders", "method": {"name": "r²SCAN+U (U = 1 eV on Np)", "program": "dft", "known_error": "Our tests don't give its error for the magnetic order of a compound of Np or Pu, and it can choose the wrong order, or give one to a crystal that really has none."}, "notes": ["The moments are spins alone, and a site's is that within a sphere whose radius is about 0.4 of its atom's shortest bond.", "The values with spin–orbit coupling rest on a further run, with no atom moved and the spins started along c. All the others leave it out. A small change in an actinide's spin doesn't show that the coupling matters little.", "The moments on neptunium are the spins alone, without the orbital moment, which opposes the spin and is usually as large or larger. The real moments on neptunium, and their order, may be quite different, or they may vanish.", "With spin–orbit coupling a gap in r²SCAN+U is usually too narrow, so it needn't be nearer the real one than the gap without."], "caution": "Some of these results are doubtful; see the notes after them.", "values": {"magnetic_order": "ferromagnetic", "kind_of_order_is_decided_in_this_method": false, "net_moment_μB_per_formula_unit": 1.0, "magnetisation_T": 0.074, "site_moments_μB": {"Np": 0.95}, "with_spin_orbit": {"sizes_of_spin_moments_μB": {"Np": 0.86}, "net_spin_moment_μB_per_formula_unit": 0.9}, "without_it_on_the_same_k_points": {"sizes_of_spin_moments_μB": {"Np": 0.95}, "net_spin_moment_μB_per_formula_unit": 1.0}, "list_of_orders": [{"order": "spins opposed in none of the Np–Np pairs at 5.50 Å and all at 6.49 Å", "energy_meV_per_magnetic_atom": -0.3}, {"order": "spins opposed in half of the Np–Np pairs at 5.50 Å and half at 6.49 Å", "energy_meV_per_magnetic_atom": -0.1}, {"order": "spins opposed in all of the Np–Np pairs at 5.50 Å and half at 6.49 Å", "energy_meV_per_magnetic_atom": 0.0}, {"order": "parallel spins", "energy_meV_per_magnetic_atom": 0}]}, "structure": {"cell": {"a": 5.503, "c": 10.393}, "sites": [["Na", "4d", 0, 0.5, 0.25], ["Np", "2a", 0, 0, 0], ["F", "16m", 0.2209, 0.2209, 0.1183]], "relaxed_in": "r²SCAN+U (U = 1 eV on Np)", "starting_structure": "a guess, made by putting other elements into another crystal's structure, and relaxing or resizing it with learned potentials"}, "ground_state": {"method": "r²SCAN+U", "program": "dft", "energy_above_hull_meV_per_atom": 30}, "notes_on_the_results": {"notes": ["By their coarse meshes of k-points, the list's energies can be several meV off.", "The lowest orders that were compared lie within 1 meV per magnetic atom of each other, so in this method the crystal would order only below about 10 K, if at all, unless other pairs of spins couple more strongly.", "The magnetic order is undecided, since the lowest states are too close to rank with confidence. One of them has opposed spins and no net moment, and the values are for another.", "No state is clearly lower than this one, of those found from five collinear starts. The list's distances and energies, per Np, are from rougher runs with fewer k-points, on the structure relaxed from parallel spins. With the full k-points, and relaxed only where that promised a gain, the best other state lies 0.1 meV per Np lower. That is so slight that parallel spins are shown by convention. The gap depends on the order: in r²SCAN+U and on the same k-points, another state, with opposed spins and no net moment, has a gap that is 0.11 eV wider. The list leaves out the state without moments, which lies at +854.", "The electrons with a U may settle in several states, and this is the lowest that a search found in this cell."]}}